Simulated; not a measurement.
{"formula": "VCrAs2", "space_group": "Pmc2_1", "property": "magnetic ground state among collinear orders", "method": {"name": "r²SCAN", "program": "dft", "known_error": "On metals of V to Ni other than oxides and halides in our tests, it told rightly whether a magnet has a net moment or is an antiferromagnet in 82 of 96, made strong magnets' net moments 14% too large on average, and gave moments to 13 of 22 that have no magnetic order. Its competing phases and elements may have used any of our builds. Put on one zero, their energies agreed within 0.13 meV per atom in nine of ten, but about one magnetic run in fifty ended in another state."}, "notes": ["The moments are spins alone, and a site's is that within a sphere whose radius is about 0.4 of its atom's shortest bond.", "A label such as As1 counts that element's sites, in the structure's order.", "Plain r²SCAN's moments in the antiferromagnetic metals that we tested were about right where the measured ones are large, but 1 to 2 μB too high where those are about 2 μB or less. Plain r²SCAN also gives moments, small or large, to many metals that have no magnetic order."], "caution": "Some of these results are doubtful; see the notes after them.", "structure": {"cell": {"a": 3.574, "b": 6.291, "c": 5.826}, "sites": [["V", "2a", 0, 0.0407, 0], ["Cr", "2b", 0.5, 0.4729, 0.0127], ["As", "2a", 0, 0.3303, 0.2923], ["As", "2b", 0.5, 0.1689, 0.7237]], "relaxed_in": "r²SCAN", "starting_structure": "a calculated one from the Materials Project"}, "values": {"magnetic_order": "antiferromagnetic", "kind_of_order_is_decided_in_this_method": true, "net_moment_μB_per_formula_unit": 0.0, "site_moments_μB": {"V": [1.6, -1.6], "Cr": [2.81, -2.81], "As1": [0.04, -0.04], "As2": [0.1, -0.1]}, "list_of_orders": [{"order": "the ground state's order (spins opposed in all of the Cr–Cr pairs at 2.93 Å, none of the V–V pairs at 2.96 Å and all of the Cr–V pairs at 3.26 Å)", "energy_meV_per_magnetic_atom": -105}, {"order": "spins opposed in all of the Cr–Cr pairs at 2.93 Å, all of the V–V pairs at 2.96 Å and all of the Cr–V pairs at 3.26 Å", "energy_meV_per_magnetic_atom": -31}, {"order": "Cr opposed to V (spins opposed in none of the Cr–Cr pairs at 2.93 Å, none of the V–V pairs at 2.96 Å and all of the Cr–V pairs at 3.26 Å)", "energy_meV_per_magnetic_atom": -9.4}, {"order": "parallel spins", "energy_meV_per_magnetic_atom": 0}]}, "ground_state": {"method": "r²SCAN", "program": "dft", "energy_above_hull_meV_per_atom": 0}, "notes_on_the_results": {"notes": ["By their coarse meshes of k-points, the list's energies can be several meV off.", "Spins are opposed in all of the Cr–Cr pairs at 2.93 Å and in none of the V–V pairs at 2.96 Å.", "This is the lowest state found from 28 collinear starts. The list's distances and energies, per V or Cr atom, are from rougher runs with fewer k-points, on one structure close to the final one. With the two compared states relaxed and with the full k-points, this state lies 74 meV per V or Cr atom below parallel spins. The list leaves out further states, from +11.0 up."]}}